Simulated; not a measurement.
{"compound": "Zn(C7H9N)2(C2H3OS)2", "formula": "C18H24N2O2S2Zn", "g_per_mol": 429.9, "ligands_with_charges_guessed_from_their_bond_lengths": {"C7H9N": "Cc1cncc(C)c1, bound by 1 N", "C2H3OS": "CC(=O)[S-], bound by 1 S"}, "crystal": "The start is a measured structure (at 293 K, May D. Nyman et al., 1997, doi:10.1021/ic960784a; COD 4323406). As it's used here, it's in P-1 and is made of molecules, with 2 C18H24N2O2S2Zn in a primitive cell.", "method": "Plane-wave PAW DFT in VASP 6.6.1, at 520 eV, without spin–orbit coupling. rev-vdW-DF2 relaxed the crystal, with its cell and in its starting symmetry unless a mode at Γ proved clearly unstable, and the free molecule. r²SCAN-D4, r²SCAN+rVV10 and, in all but the dearest crystals, PBE0-D4 are single points on those structures. The compound is taken to stay this crystal and to evaporate whole: melting, other crystal forms, the loss of a ligand and decomposition weren't calculated, so a value doesn't show that it can be sublimed. Each molecule is in a cube that keeps it over 9 Å from its images, with a dipole correction. The crystal's k-mesh is 2×2×2 for its energies, in a primitive cell of 7.8×9.3×13.9 Å. PBE0's exact exchange is cut off at 7 Å in both phases. No larger or smaller molecule was tried in the vapour. Its vibrations weren't calculated, so it has no vapour pressure, and the crystal's stability is untested.", "known_errors": ["In a check against measurements, rev-vdW-DF2 met our marks for enthalpies and temperatures, but missed our mark for changes between like compounds. They're mostly halides, carbonyls, cyclopentadienyls and β-diketonates, with no amide or alkoxide. Some vibrations, single points and gases' shapes were redone after its first scores.", "On 69 measured crystals the enthalpy's mean error was 13% in rev-vdW-DF2, 13% in r²SCAN-D4, 19% in r²SCAN+rVV10 and 11% in PBE0-D4, with biases of +8%, +3%, +17% and +3%. Part of that is the measurements', as two of one compound differ by 13% on average, in the 39 that have several. In rev-vdW-DF2 the change between 92 like pairs was off by 14 kJ/mol (81% of its mean size), with the right sign in 40 of the 53 changes of 10 kJ/mol or more.", "On 29, the kelvins at which a measured pressure is reached were off by 8%, 12%, 8% and 12%, in that order of methods, and the pressures by a mean 1.0, 1.6, 1.0 and 1.7 powers of ten. For the 16 metal-organics, hypothetical packings included, log10 of the calculated pressure over the measured one averaged +1.2, +1.9, +0.1 and +2.4, and 9 M(acac)3's entropies of sublimation were 12 to 20% too high, which r²SCAN+rVV10's high enthalpies offset.", "Hypothetical packings were off by 24% in 25 enthalpies and 15% in 6 temperatures, in rev-vdW-DF2. The worst temperature, ZrBr4's, was off by -44%.", "A second DFT program, our DFT code, repeated 44 early crystals' static energies on the same structures. It differed by a mean 1.5% in r²SCAN+rVV10, but was always lower in rev-vdW-DF2: by 4 to 7% for compounds with carbon, and by up to 18% for halides.", "In small crystals, 680 eV (six tested) or finer grids (five) moved the static energies by 0.6% at most. Another 3 Å on the least vacuum and the mesh's least repeat (eleven) moved them by up to 0.3%, or 2% in SbI3. A larger cell for the vibrations moved six crystals' entropies by up to 1.6%, and their lowest optical modes by up to 7%, but in 39 whose first cell had forces of over 0.04 eV/Å it moved the entropy by up to 6%, and in 17 of those a low mode by 10 to 58%. ", "For a random 30 early molecules of over 35 atoms, a longer search of the gas's shapes, from another seed, gained at most 0.6 kJ/mol (0.3% of the static energy). "], "spin": {"net_unpaired_electrons": "0", "about": "No other spin of the crystal's own molecule was calculated."}, "sublimation": [{"change": "Zn(C7H9N)2(C2H3OS)2, crystal → Zn(C7H9N)2(C2H3OS)2, gas", "static_energy_kJ_per_mol": {"rev-vdW-DF2": 189.9, "r²SCAN-D4": 176.4, "r²SCAN+rVV10": 194.5, "PBE0-D4": 175.2, "range": "19.3 kJ/mol, 10% of their mean size"}, "enthalpy_at_298_K_kJ_per_mol_guessed_as_2RT_less": {"rev-vdW-DF2": 185.0, "r²SCAN-D4": 171.4, "r²SCAN+rVV10": 189.5, "PBE0-D4": 170.3, "range": "19.2 kJ/mol, 11% of their mean size"}}], "parts_of_the_first_static_energy_kJ_per_mol": {"parting_the_rigid_molecules_in_rev-vdW-DF2": 196.3, "their_relaxing_in_the_gas_in_rev-vdW-DF2": -6.4, "the_D4_term_of_r²SCAN-D4": 97.2, "the_D4_term_of_PBE0-D4": 165.7}, "in_rev-vdW-DF2": {"mean_bonds_Å": {"measured": {"Zn–S": 2.311, "Zn–N": 2.067}, "relaxed_crystal": {"Zn–S": 2.321, "Zn–N": 2.064}, "gas": {"Zn–S": 2.302, "Zn–N": 2.08}}, "crystal": {"density_g_per_cm3": 1.453, "short_contacts_between_molecules_Å": {"O···H": 2.21, "S···H": 2.78, "H···H": 2.12, "Zn···C": 4.37}, "space_group": "P-1", "hall_symbol": "-P 1", "cell_Å_and_degrees": [7.805, 9.295, 13.876, 92.369, 93.953, 101.476], "fractional_sites": "Zn 0.3629 0.6438 0.7420; S 0.5294 0.5014 0.6629; S 0.1181 0.4936 0.7956; O 0.7285 0.7668 0.6501; O 0.0867 0.7592 0.8624; N 0.5046 0.7670 0.8588; N 0.3058 0.7964 0.6473; C 0.6988 0.9344 0.0134; C 0.2331 0.9980 0.5169; C 0.4789 0.7289 0.9503; C 0.6274 0.8857 0.8437; C 0.3416 0.7822 0.5542; C 0.2343 0.9099 0.6764; C 0.7089 0.6333 0.6302; C 0.0248 0.6254 0.8567; C 0.5746 0.8088 0.0305; C 0.7284 0.9742 0.9192; C 0.3045 0.8793 0.4853; C 0.1991 0.0162 0.6137; C 0.8382 0.5732 0.5715; C 0.8571 0.5639 0.9025; C 0.5491 0.7602 0.1313; C 0.8649 0.1049 0.8979; C 0.3419 0.8577 0.3817; C 0.1340 0.1483 0.6500; H 0.7732 0.0036 0.0740; H 0.2070 0.0784 0.4651; H 0.3774 0.6310 0.9580; H 0.6473 0.9076 0.7682; H 0.4025 0.6897 0.5349; H 0.2036 0.9127 0.7520; H 0.8591 0.4665 0.5959; H 0.9637 0.6528 0.5767; H 0.7843 0.5577 0.4952; H 0.8566 0.4530 0.9273; H 0.7466 0.5564 0.8471; H 0.8387 0.6382 0.9631; H 0.5515 0.8548 0.1824; H 0.6560 0.7055 0.1565; H 0.4251 0.6814 0.1354; H 0.8117 0.1757 0.8468; H 0.9734 0.0677 0.8639; H 0.9190 0.1706 0.9647; H 0.3888 0.9646 0.3514; H 0.2221 0.8025 0.3373; H 0.4394 0.7882 0.3743; H 0.0602 0.1259 0.7143; H 0.0502 0.1861 0.5936; H 0.2454 0.2405 0.6703"}, "gas": {"Zn(C7H9N)2(C2H3OS)2": {"search": "The learned potential OrbMol-v2 relaxed 40 shaken starts, with any groups turned, and no other isomer tried. DFT relaxed the shape that it has in the crystal's start, and the potential's lowest. They ended within 0.3 kJ/mol.", "ligand_atoms_at_bonding_distance": "Zn has 2 N and 2 S", "dipole_D": 6.72, "structure_Å": "Zn -0.812 -0.753 -0.068; S -0.611 -2.923 0.673; S -2.887 -0.323 -0.967; O 1.847 -2.026 1.198; O -1.774 2.093 -1.192; N -0.407 0.671 1.393; N 0.763 -0.341 -1.363; C 0.118 2.664 3.231; C 2.946 0.179 -2.974; C -1.394 1.473 1.824; C 0.840 0.843 1.866; C 1.065 0.925 -1.706; C 1.529 -1.348 -1.813; C 1.038 -2.959 1.281; C -2.751 1.369 -1.425; C -1.183 2.495 2.750; C 1.157 1.836 2.796; C 2.157 1.239 -2.517; C 2.643 -1.141 -2.628; C 1.436 -4.255 1.965; C -3.949 1.923 -2.177; C -2.314 3.386 3.182; C 2.565 1.993 3.297; C 2.457 2.668 -2.875; C 3.487 -2.297 -3.084; H 0.326 3.454 3.961; H 3.811 0.385 -3.613; H -2.384 1.284 1.399; H 1.589 0.136 1.499; H 0.383 1.693 -1.334; H 1.233 -2.351 -1.496; H 0.835 -5.108 1.626; H 1.278 -4.135 3.050; H 2.507 -4.440 1.799; H -3.743 1.847 -3.257; H -4.072 2.987 -1.930; H -4.869 1.365 -1.966; H -2.334 3.505 4.276; H -3.284 2.983 2.861; H -2.208 4.392 2.745; H 3.212 1.191 2.917; H 2.600 1.968 4.398; H 2.994 2.957 2.979; H 2.535 2.797 -3.966; H 3.417 2.992 -2.440; H 1.672 3.342 -2.506; H 2.990 -3.256 -2.886; H 4.455 -2.307 -2.556; H 3.702 -2.235 -4.161"}}}, "run_times": ["r²SCAN single point on a molecule, to choose its spin, in VASP (49 atoms): 92 s on 16 vCPUs (Intel Xeon).", "rev-vdW-DF2 relaxation of a crystal and its cell in VASP (98 atoms): 2,047 s on 16 vCPUs (AMD EPYC).", "single points on a crystal, up to r²SCAN+rVV10, in VASP (98 atoms): 478 s on 16 vCPUs (AMD EPYC).", "single points on a crystal, up to PBE0, in VASP (98 atoms): 5,578 s on 32 vCPUs (Intel Xeon).", "rev-vdW-DF2 single point on a molecule in its crystal's shape, in VASP (49 atoms): 189 s on 16 vCPUs (AMD EPYC).", "a search of a molecule's shapes, with the learned potential OrbMol-v2 (49 atoms): 161 s on 8 vCPUs (Intel Xeon).", "rev-vdW-DF2 relaxation of a molecule in VASP, 2 runs (49 atoms): 1,252 to 2,488 s each on 16 vCPUs (AMD EPYC).", "single points on a molecule, up to r²SCAN+rVV10, in VASP (49 atoms): 857 s on 16 vCPUs (AMD EPYC).", "single points on a molecule, up to PBE0, in VASP (49 atoms): 509 s on 16 vCPUs (Intel Xeon)."]}